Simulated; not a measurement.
{"formula": "Mg2SnO4", "space_group": "Fd-3m", "property": "Mössbauer parameters", "of": {"nucleus": "119Sn"}, "method": {"name": "r²SCAN", "program": "dft", "known_error": "In our tests its isomer shifts missed 27 measured ones by 0.12 mm/s on average, and its splittings were typically a quarter off, and too large for tin(II)."}, "notes": ["The parameters are for atoms at rest. Velocities are for the γ ray of 23.87 keV.", "The isomer shift is against CaSnO₃ or SnO₂, from the density at the nucleus by a straight line that is fitted to the measured shifts of 27 sites. How well it ranks similar crystals hasn't been tested.", "The values leave out spin–orbit coupling.", "The remaining notes are on the crystal's structure and ground state.", "The gap in r²SCAN is typically 20 to 30% too narrow, by our tests."], "caution": "The crystal's structure or ground state is in some doubt; see the notes after the results.", "structure": {"origin_choice": 2, "cell": {"a": 8.572}, "sites": [["Mg", "16c", 0, 0, 0], ["Sn", "8b", 0.375, 0.375, 0.375], ["O", "32e", 0.2424, 0.2424, 0.2424]], "relaxed_in": "r²SCAN", "starting_structure": "a calculated one from the Alexandria database"}, "values": {"sites": {"Sn": {"isomer_shift_mm_per_s": 0.5, "quadrupole_splitting_mm_per_s": 0}}}, "ground_state": {"method": "r²SCAN", "program": "dft", "energy_above_hull_meV_per_atom": 37, "magnetic_order": "none"}, "notes_on_the_results": {"notes": ["By Löwdin's projections, Sn's valence shell holds 0.87 s and 1.52 p electrons. These counts move charge from anions to cations, so they compare only between sites with like neighbours, and to about 0.03 electron. In a few test crystals an s electron was worth about +3.6 mm/s of shift, and a p electron −0.4.", "The remaining notes are on the crystal's structure and ground state.", "The crystal lies 37 meV per atom above another structure of this formula, one from Alexandria in space group P4_122."]}, "run_times": {"this_property": ["r²SCAN single point with electric field gradients (14 atoms, 6×6×6 k-mesh): 6 s on 4 vCPUs (AMD EPYC).", "r²SCAN single point (14 atoms, 6×6×6 k-mesh): 7 s on 4 vCPUs (AMD EPYC).", "Together these used 52 vCPU-seconds."]}}